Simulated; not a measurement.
{"material": "P-3m1 PtSe₂(0001) on I4/mmm Mn₃Ga(001)", "family": "joints between two conductors", "design": {"substrate": "Mn3Ga", "film": "PtSe2", "fit": 1}, "method": "One abrupt interface between two stoichiometric slabs in vacuum, at 0 K, with the film strained to the substrate. Indices are on the axes of each space group's standard setting. Each crystal was relaxed beforehand in r²SCAN+rVV10 in VASP. The learned potential PET-MAD ranked its faces and endings, and with D3 chose the arrangement, and but for magnetic metals and some other magnets set the film's thinning and inner displacements and each slab's far face, which DFT holds as they are. r²SCAN+rVV10 in our DFT code (PAW, 480 eV, dipole correction) relaxed up to 6 Å on each side of the interface, and the same atoms of each slab alone, for up to three pairs of endings. The values are those of the pair with the highest work of separation less the cost of its two cuts, which is the potential's less what the bare slabs gain in DFT.", "check_against_measurements": {"summary": "The works were compared with published values for 30 pairs. The 6 pairs of solid elements, whose values rest on estimated surface energies, were 0.27 J/m² off (root mean square), but the 24 of a metal on a carbide, nitride or boride, mostly measured as liquid drops and then raised by 28% (the median by which the solid metals' calculated surface energies exceed their liquids' measured surface tensions), were 1.3 J/m² too high on average, and their differences hardly beat predicting none (1.15 against 1.26 J/m²). The work functions of 41 faces, nearly all of elements, were 0.31 eV off, and 0.11 eV too low on average. Works between other compounds, and the distance, are unchecked. About a fifth of the library was added after this comparison: most of its magnets, ordered alloys and semimetals, every crystal of over 24 atoms, and those with Pr, Nd or a noble gas.", "properties": {"work of separation": {"bar": "missed, with an error in a change of 1.18 J/m², against a bar of 0.45 and 1.44 for predicting no change", "least_change_taken_as_resolved": "1.45 J/m²"}, "contact potential": {"bar": "missed, with an error in a change of 0.41 eV, against a bar of 0.30 and 0.82 for predicting no change", "least_change_taken_as_resolved": "0.45 eV"}}}, "warnings": ["r²SCAN often makes a magnetic metal's moments too large, as it may Mn₃Ga's.", "Nothing tests how far the two crystals would react in time, or whether this interface could be grown. Other faces, endings or oxygen contents can give very different values."], "caution": "Some of these results are doubtful; see the notes after them.", "substrate": {"formula": "Mn3Ga", "space_group": "I4/mmm", "lattice_lengths_A": [3.802, 3.802, 7.279], "face": "(001)", "cells_in_the_ending": 1, "outer_planes_before_relaxing": "Mn₂, MnGa at 1.8 Å", "on_the_relaxed_bare_face": "each element's outermost atom lies at a depth of 0.0 Å for Mn and 1.9 Å for Ga", "bare_work_function_eV": 4.29}, "film": {"formula": "PtSe2", "space_group": "P-3m1", "lattice_lengths_A": [3.73, 3.73, 5.346], "face": "(0001)", "cells_in_the_ending": 1, "outer_planes_before_relaxing": "Se, Pt at 1.3 Å, Se at 2.6 Å", "on_the_relaxed_bare_face": "each element's outermost atom lies at a depth of 0.0 Å for Se and 1.3 Å for Pt", "note": "The lattice lengths are the unstrained crystal's, and the bare levels the strained film's.", "bare_work_function_eV": 4.95}, "fit": "6 cells of PtSe₂(0001) on 5 of Mn₃Ga(001), with [11-20] along [100], in 72.3 Å² and 134 atoms; the film is strained by +1.9% and −1.9% in the plane and +0.2% along its normal", "values": {"work_of_separation_J_per_m2": 1.57, "shortest_distance_across_A": 2.42, "contact_potential_eV": 0.67}, "standard_errors": {"contact_potential_eV": 0.17}, "definitions": {"work_of_separation_J_per_m2": "The energy to part the interface into two relaxed slabs, with the film still strained.", "shortest_distance_across_A": "The shortest distance between an atom of the substrate and one of the film.", "contact_potential_eV": "The film's work function less the substrate's, on the bare faces that join.", "standard_errors": "Rough allowances for tied endings, a field in a slab, charge in r²SCAN's bands or a semimetal's gap on the k-mesh. They aren't statistical, and leave out the method's own error."}, "search": ["the learned potential PET-MAD, with D3's dispersion, relaxed 32 placings of 2 pairs of endings, and has a work of separation of 2.89 J/m² for this one", "Mn₃Ga ends, before relaxing and in one cell of its face, in Mn₂, MnGa at 1.8 Å", "PtSe₂ ends, before relaxing and in one cell of its face, in Se, Pt at 1.3 Å, Se at 2.6 Å", "the potential has no spin, and was given V in place of Mn", "in the search, magnetic Mn₃Ga kept its bulk's structure throughout"], "other_endings": ["in the same DFT with Mn₃Ga ending in MnGa, Mn₂ at 1.8 Å, which ranks 0.63 J/m² behind: contact potential +0.60 eV and work of separation 0.98 J/m², with a bare work function of 4.35 eV for Mn₃Ga and Se–Mn nearest across (its joined cell's furthest atom, of Pt, moved 0.32 Å)"], "bonding": "shortest distance across 2.42 Å (Se–Mn, the film's atom first); contacts within 1.17 times their covalent radii and 0.7 Å of both atoms' shortest: Se–Mn 27.7 per nm² at 2.42–2.65 Å", "magnetism": ["bulk Mn₃Ga is ferrimagnetic, with 3.7 µB on Mn (opposed) and 2.9 µB on Mn and 2.0 µB for each formula unit, which came lowest from 10 collinear starts in VASP's r²SCAN before it was relaxed, by 82 meV for each magnetic atom; longer and non-collinear orders weren't tried, and the real crystal's may differ", "in our DFT code's spheres, which differ from VASP's, its magnetic atoms nearest the interface have 3.0 to 3.8 µB on Mn, against 4.0 µB on Mn at the bare face; inside the slab they have 2.9 to 3.6 µB on Mn", "with spins started as in the bulk, the joined cell has 43.6 µB, and its parts 50.7"], "moments_of_the_structures_atoms_bohr_magnetons": [-3.95, 0.06, 2.81, 2.8, -3.59, -0.08, 2.92, 2.92, -3.6, -0.08, 2.77, 2.7, -3.58, -0.09, 3.45, 3.61, -3.95, 0.06, 2.81, 2.8, -3.59, -0.08, 2.93, 2.92, -3.57, -0.08, 2.77, 2.74, -3.62, -0.08, 3.82, 3.18, -3.96, 0.06, 2.8, 2.8, -3.59, -0.08, 2.92, 2.92, -3.59, -0.09, 2.75, 2.74, -3.58, -0.09, 3.13, 3.0, -3.96, 0.06, 2.8, 2.8, -3.59, -0.08, 2.92, 2.92, -3.59, -0.08, 2.74, 2.75, -3.66, -0.09, 3.19, 3.67, -3.96, 0.06, 2.81, 2.8, -3.59, -0.08, 2.92, 2.92, -3.58, -0.08, 2.75, 2.72, -3.5, -0.08, 3.51, 3.46, -0.0, -0.0, -0.0, -0.0, -0.0, -0.0, 0.01, -0.04, 0.0, -0.0, -0.0, -0.0, -0.0, -0.01, -0.0, -0.02, -0.02, 0.02, -0.0, -0.0, -0.0, -0.0, -0.0, 0.0, -0.02, -0.02, -0.03, -0.0, -0.0, -0.0, -0.0, -0.0, 0.0, 0.0, -0.04, -0.07, -0.0, -0.0, 0.0, -0.0, -0.01, 0.0, -0.02, -0.06, -0.05, -0.0, -0.0, -0.0, -0.0, -0.0, -0.0, -0.03, -0.04, -0.02], "structure": {"cell_A": [[3.802, 0.0, 0.0], [0.0, 19.012, 0.0], [0.0, 0.0, 43.2]], "symbols": "Mn Ga Mn Mn Mn Ga Mn Mn Mn Ga Mn Mn Mn Ga Mn Mn Mn Ga Mn Mn Mn Ga Mn Mn Mn Ga Mn Mn Mn Ga Mn Mn Mn Ga Mn Mn Mn Ga Mn Mn Mn Ga Mn Mn Mn Ga Mn Mn Mn Ga Mn Mn Mn Ga Mn Mn Mn Ga Mn Mn Mn Ga Mn Mn Mn Ga Mn Mn Mn Ga Mn Mn Mn Ga Mn Mn Mn Ga Mn Mn Se Pt Se Se Pt Se Se Pt Se Se Pt Se Se Pt Se Se Pt Se Se Pt Se Se Pt Se Se Pt Se Se Pt Se Se Pt Se Se Pt Se Se Pt Se Se Pt Se Se Pt Se Se Pt Se Se Pt Se Se Pt Se", "substrate_atoms": 80, "positions_from_the_learned_potential_A": [[0.0, 0.0, 7.47], [1.9, 1.9, 7.47], [0.0, 1.9, 9.29], [1.9, 0.0, 9.29], [1.9, 1.9, 11.11], [0.0, 0.0, 11.11], [1.9, 0.0, 12.93], [0.0, 1.9, 12.93], [0.0, 0.0, 14.75], [1.9, 1.9, 14.75], [0.0, 1.9, 16.57], [1.9, 0.0, 16.57], [1.9, 1.9, 18.39], [0.0, 0.0, 18.39], [1.9, 0.0, 20.21], [0.0, 1.9, 20.21], [0.0, 3.8, 7.47], [1.9, 5.7, 7.47], [0.0, 5.7, 9.29], [1.9, 3.8, 9.29], [1.9, 5.7, 11.11], [0.0, 3.8, 11.11], [1.9, 3.8, 12.93], [0.0, 5.7, 12.93], [0.0, 3.8, 14.75], [1.9, 5.7, 14.75], [0.0, 5.7, 16.57], [1.9, 3.8, 16.57], [1.9, 5.7, 18.39], [0.0, 3.8, 18.39], [1.9, 3.8, 20.21], [0.0, 5.7, 20.21], [0.0, 7.6, 7.47], [1.9, 9.51, 7.47], [0.0, 9.51, 9.29], [1.9, 7.6, 9.29], [1.9, 9.51, 11.11], [0.0, 7.6, 11.11], [1.9, 7.6, 12.93], [0.0, 9.51, 12.93], [0.0, 7.6, 14.75], [1.9, 9.51, 14.75], [0.0, 9.51, 16.57], [1.9, 7.6, 16.57], [1.9, 9.51, 18.39], [0.0, 7.6, 18.39], [1.9, 7.6, 20.21], [0.0, 9.51, 20.21], [0.0, 11.41, 7.47], [1.9, 13.31, 7.47], [0.0, 13.31, 9.29], [1.9, 11.41, 9.29], [1.9, 13.31, 11.11], [0.0, 11.41, 11.11], [1.9, 11.41, 12.93], [0.0, 13.31, 12.93], [0.0, 11.41, 14.75], [1.9, 13.31, 14.75], [0.0, 13.31, 16.57], [1.9, 11.41, 16.57], [1.9, 13.31, 18.39], [0.0, 11.41, 18.39], [1.9, 11.41, 20.21], [0.0, 13.31, 20.21], [0.0, 15.21, 7.47], [1.9, 17.11, 7.47], [0.0, 17.11, 9.29], [1.9, 15.21, 9.29], [1.9, 17.11, 11.11], [0.0, 15.21, 11.11], [1.9, 15.21, 12.93], [0.0, 17.11, 12.93], [0.0, 15.21, 14.75], [1.9, 17.11, 14.75], [0.0, 17.11, 16.57], [1.9, 15.21, 16.57], [1.9, 17.11, 18.39], [0.0, 15.21, 18.39], [1.9, 15.21, 20.21], [0.0, 17.11, 20.21], [1.04, 2.63, 35.73], [2.94, 3.67, 34.42], [2.94, 1.53, 33.14], [1.04, 2.52, 30.44], [2.94, 3.55, 29.13], [2.94, 1.42, 27.82], [0.44, 2.69, 25.15], [2.35, 3.53, 23.79], [1.94, 1.74, 21.88], [2.94, 18.48, 35.73], [1.04, 0.5, 34.42], [1.04, 17.37, 33.14], [2.94, 18.36, 30.44], [1.04, 0.38, 29.13], [1.04, 17.26, 27.82], [3.26, 18.29, 25.02], [1.37, 0.64, 24.44], [1.86, 17.19, 21.82], [1.04, 15.31, 35.73], [2.94, 16.34, 34.42], [2.94, 14.2, 33.14], [1.04, 15.19, 30.44], [2.94, 16.23, 29.13], [2.94, 14.09, 27.82], [0.78, 15.14, 25.06], [2.77, 16.16, 23.88], [2.27, 14.04, 22.26], [2.94, 12.14, 35.73], [1.04, 13.17, 34.42], [1.04, 11.03, 33.14], [2.94, 12.02, 30.44], [1.04, 13.06, 29.13], [1.04, 10.92, 27.82], [2.31, 12.2, 25.17], [0.42, 13.03, 23.8], [0.04, 11.25, 21.88], [1.04, 8.97, 35.73], [2.94, 10.0, 34.42], [2.94, 7.86, 33.14], [1.04, 8.86, 30.44], [2.94, 9.89, 29.13], [2.94, 7.76, 27.82], [1.35, 8.79, 25.05], [3.26, 10.15, 24.47], [3.75, 7.69, 21.84], [2.94, 5.8, 35.73], [1.04, 6.83, 34.42], [1.04, 4.7, 33.14], [2.94, 5.69, 30.44], [1.04, 6.72, 29.13], [1.04, 4.59, 27.82], [2.7, 5.64, 25.08], [0.89, 6.67, 23.9], [0.4, 4.56, 22.28]], "relaxed_positions_A": [[0.0, 0.0, 7.47], [1.9, 1.9, 7.47], [0.0, 1.9, 9.29], [1.9, 0.0, 9.29], [1.9, 1.9, 11.11], [0.0, 0.0, 11.11], [1.9, 0.0, 12.93], [0.0, 1.9, 12.93], [0.0, 0.0, 14.75], [1.9, 1.9, 14.75], [0.0, 1.91, 16.54], [1.9, -0.0, 16.54], [1.91, 1.92, 18.34], [0.0, -0.02, 18.29], [1.9, -0.04, 20.05], [0.02, 1.87, 20.19], [0.0, 3.8, 7.47], [1.9, 5.7, 7.47], [0.0, 5.7, 9.29], [1.9, 3.8, 9.29], [1.9, 5.7, 11.11], [0.0, 3.8, 11.11], [1.9, 3.8, 12.93], [0.0, 5.7, 12.93], [0.0, 3.8, 14.75], [1.9, 5.7, 14.75], [-0.0, 5.68, 16.53], [1.9, 3.8, 16.56], [1.9, 5.65, 18.39], [0.0, 3.79, 18.39], [1.91, 3.84, 20.43], [0.01, 5.71, 20.2], [0.0, 7.6, 7.47], [1.9, 9.51, 7.47], [0.0, 9.51, 9.29], [1.9, 7.6, 9.29], [1.9, 9.51, 11.11], [0.0, 7.6, 11.11], [1.9, 7.6, 12.93], [0.0, 9.51, 12.93], [0.0, 7.6, 14.75], [1.9, 9.51, 14.75], [-0.0, 9.5, 16.53], [1.9, 7.59, 16.53], [1.89, 9.48, 18.33], [-0.02, 7.56, 18.28], [1.86, 7.55, 20.11], [-0.02, 9.44, 20.06], [0.0, 11.41, 7.47], [1.9, 13.31, 7.47], [0.0, 13.31, 9.29], [1.9, 11.41, 9.29], [1.9, 13.31, 11.11], [0.0, 11.41, 11.11], [1.9, 11.41, 12.93], [0.0, 13.31, 12.93], [0.0, 11.41, 14.75], [1.9, 13.31, 14.75], [-0.0, 13.29, 16.55], [1.9, 11.4, 16.54], [1.9, 13.27, 18.44], [-0.0, 11.4, 18.32], [1.91, 11.33, 20.2], [-0.01, 13.25, 20.42], [0.0, 15.21, 7.47], [1.9, 17.11, 7.47], [0.0, 17.11, 9.29], [1.9, 15.21, 9.29], [1.9, 17.11, 11.11], [0.0, 15.21, 11.11], [1.9, 15.21, 12.93], [0.0, 17.11, 12.93], [0.0, 15.21, 14.75], [1.9, 17.11, 14.75], [-0.0, 17.08, 16.53], [1.9, 15.17, 16.55], [1.89, 17.05, 18.28], [-0.0, 15.14, 18.35], [1.9, 15.14, 20.24], [-0.04, 17.05, 20.11], [0.83, 2.88, 35.73], [2.73, 3.91, 34.42], [2.73, 1.77, 33.13], [0.83, 2.76, 30.43], [2.73, 3.8, 29.12], [2.73, 1.66, 27.82], [0.46, 2.75, 25.35], [2.39, 3.61, 24.05], [1.95, 1.65, 21.83], [2.73, 18.72, 35.73], [0.83, 0.74, 34.42], [0.83, 17.61, 33.13], [2.73, 18.6, 30.43], [0.83, 0.63, 29.12], [0.83, 17.51, 27.82], [3.22, 18.47, 24.88], [1.34, 0.86, 24.22], [1.83, 17.17, 21.73], [0.83, 15.55, 35.73], [2.73, 16.58, 34.42], [2.73, 14.44, 33.13], [0.83, 15.44, 30.43], [2.73, 16.47, 29.12], [2.73, 14.34, 27.82], [0.81, 15.36, 25.15], [2.82, 16.26, 23.89], [2.44, 14.05, 22.55], [2.73, 12.38, 35.73], [0.83, 13.42, 34.42], [0.83, 11.28, 33.13], [2.73, 12.27, 30.43], [0.83, 13.3, 29.12], [0.83, 11.17, 27.82], [2.41, 12.25, 25.4], [0.53, 13.1, 24.1], [0.03, 11.11, 21.81], [0.83, 9.21, 35.73], [2.73, 10.25, 34.42], [2.73, 8.11, 33.13], [0.83, 9.1, 30.43], [2.73, 10.13, 29.12], [2.73, 8.0, 27.82], [1.32, 8.99, 24.84], [3.25, 10.4, 24.17], [3.73, 7.65, 21.72], [2.73, 6.04, 35.73], [0.83, 7.08, 34.42], [0.83, 4.94, 33.13], [2.73, 5.93, 30.43], [0.83, 6.97, 29.12], [0.83, 4.83, 27.82], [2.67, 5.84, 25.15], [0.88, 6.79, 23.88], [0.5, 4.6, 22.51]], "largest_force_eV_per_A": 0.108}, "notes_on_the_results": {"warnings": ["PtSe₂ has few states at its Fermi level, which its faces, strain or doping can therefore move, and it's calculated without spin–orbit coupling. On this k-mesh its slab shows a gap of 0.35 eV, within which that level is unsure, and the standard errors allow half of it.", "The joined cell has rearranged, moving an atom of Se in PtSe₂ by 1.3 Å, and another search could end elsewhere.", "The crystals have begun to react or mix, and the values include that. These atoms have lost at least half of their shortest bonds to their own crystal, and are bonded to the other: 2 Se of PtSe₂ (from Pt to Mn).", "The calculated cell of PtSe₂ differs in shape from its measured one by over 5%, so the fit and the strains may not be the real crystal's.", "Relaxation hadn't settled in the joined cell (0.11 eV/Å)."]}, "run_times": ["structure search with the learned potential PET-MAD and D3 (134 atoms): 230 s on 16 vCPUs (Intel Xeon).", "r²SCAN+rVV10 relaxation of a slab in our DFT code, 3 runs (134 atoms): 3,739 to 5,913 s each on 60 vCPUs (AMD EPYC, Intel Xeon).", "r²SCAN+rVV10 single point of a slab in our DFT code (134 atoms): 3,079 s on 60 vCPUs (AMD EPYC).", "r²SCAN+rVV10 relaxation of a slab in our DFT code (80 atoms): 961 s on 16 vCPUs (AMD EPYC).", "r²SCAN+rVV10 single point of a slab in our DFT code, 3 runs (80 to 134 atoms): 66 to 529 s each on 60 vCPUs (Intel Xeon).", "r²SCAN+rVV10 relaxation of a slab in our DFT code, 4 runs (54 to 134 atoms): 35 to 4,097 s each on 16 vCPUs (AMD EPYC, Intel Xeon).", "r²SCAN+rVV10 single point of a slab in our DFT code (54 atoms): 127 s on 16 vCPUs (AMD EPYC).", "a step, with no result as it stopped with an error, 6 runs: 1,139 to 1,611 s each on 16 vCPUs (AMD EPYC, Intel Xeon)."]}